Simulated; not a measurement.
{"formula": "V6RhPd", "space_group": "Pm-3", "property": "relaxed structure and formation energy", "method": {"name": "r²SCAN", "program": "dft", "known_error": "On magnetic metals in our tests, it missed measured formation enthalpies by 0.08 eV per atom and volumes by 2% on average. Its competing phases and elements may have used any of our builds. Put on one zero, their energies agreed within 0.13 meV per atom in nine of ten, but about one magnetic run in fifty ended in another state."}, "notes": ["A learned potential took the relaxation's first steps, and DFT finished it. No distortion of lower symmetry was looked for, except any that an order of spins or orbitals brings, so the crystal may be unstable against one.", "The hull is built from a list of measured and predicted phases of these elements, in the same method. Most of those were relaxed by a learned potential and then loosely by DFT, which in a few left the potential's cell as it was.", "In our tests the cohesive energies of 22 transition metals missed by 0.4 eV per atom on average, and a compound carries its elements' errors in proportion.", "The states at the Fermi level are averaged over about 0.1 eV.", "The formation energy is relative to bcc V, fcc Rh and fcc Pd (ferromagnetic in r²SCAN, unlike the real metal; the moments lower that metal by about 10 meV per Pd atom).", "Our list of phases has no other structure of this formula, so none was compared."], "caution": "Some of these results are doubtful; see the notes after them.", "values": {"formation_energy_eV_per_atom": -0.252, "energy_above_hull_meV_per_atom": 13, "cohesive_energy_eV_per_atom": 4.95, "band_gap_eV": 0.0, "states_at_fermi_level_per_eV_per_atom": 1.01, "unenhanced_sommerfeld_coefficient_mJ_per_K2_per_mol_of_atoms": 2.37, "density_g_per_cm3": 7.9, "volume_Å3_per_atom": 13.53, "magnetic_order": "antiferromagnetic", "kind_of_order_is_decided_in_this_method": false, "net_moment_μB_per_formula_unit": 0.0, "dimensions_of_bonding": 3, "is_polar": false, "nearest_neighbours_Å": {"V–V": 2.36, "V–Rh": 2.66, "V–Pd": 2.67}, "neighbours": {"V": "10 V (1 at 2.36, 1 at 2.40 and 8 at 2.92 Å), 2 Rh at 2.66 Å and 2 Pd at 2.67 Å", "Rh": "12 V at 2.66 Å [icosahedron]", "Pd": "12 V at 2.67 Å [icosahedron]"}, "lowest_mixture_of_other_formulas": [{"formula": "V7Rh", "space_group": "I4/mmm", "share_of_atoms": 0.375, "formation_energy_eV_per_atom": -0.214, "structure_is_from": "Alexandria"}, {"formula": "V3Pd2", "space_group": "I4/mmm", "share_of_atoms": 0.312, "formation_energy_eV_per_atom": -0.228, "structure_is_from": "OQMD"}, {"formula": "V3Rh", "space_group": "Pm-3n", "share_of_atoms": 0.312, "formation_energy_eV_per_atom": -0.365, "structure_is_from": "the Materials Project"}], "energy_above_that_mixture_meV_per_atom": 13}, "structure": {"cell": {"a": 4.765}, "sites": [["V", "6f", 0.2479, 0, 0.5], ["Rh", "1a", 0, 0, 0], ["Pd", "1b", 0.5, 0.5, 0.5]], "relaxed_in": "r²SCAN", "before_relaxation": {"source": "a calculated one from the Open Quantum Materials Database", "space_group": "Pm-3", "cell": {"a": 4.769}, "sites": [["V", "6f", 0.2472, 0, 0.5], ["Rh", "1a", 0, 0, 0], ["Pd", "1b", 0.5, 0.5, 0.5]]}}, "notes_on_the_results": {"notes": ["The relaxed crystal is itself among the listed phases, one from OQMD.", "The magnetic order is undecided, since the lowest states are too close to rank with confidence. DFT often gives a metal weak moments that the real one lacks, so this one's may not be real."]}, "run_times": {"relaxation_and_ground_state": ["The learned potential PET-OMat, first guess at the structure, which DFT may not use (8 atoms): 14 s on 4 vCPUs (AMD EPYC).", "r²SCAN single point, 9 runs (8 atoms): from 6 s (432 k-points, light settings) to 54 s (432 k-points, spin-polarised, light settings) on 4 vCPUs (Intel Xeon), summing to 4.5 min.", "r²SCAN single point, 5 runs (spin-polarised): from 7 s (16 atoms, 6×6×6 k-mesh, light settings) to 43 s (8 atoms, 864 k-points) on 16 vCPUs, summing to 2.1 min.", "r²SCAN relaxation, 2 runs (8 atoms, 432 k-points): 21 s (4 steps) and 23 s (5 steps) on 4 vCPUs (Intel Xeon).", "r²SCAN relaxation (8 atoms, 864 k-points, spin-polarised, 5 steps): 27 s on 16 vCPUs (AMD EPYC).", "r²SCAN single point with band energies (8 atoms, 864 k-points, bands at 325 k-points, spin-polarised): 78 s on 16 vCPUs (Intel Xeon).", "Together these used 84 vCPU-minutes."]}}